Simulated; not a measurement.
{"defect": "a vacancy of O", "place": "1.3 Å into the amorphous Al₂O₃ from interface 2, the lower cation-terminated (001) face of GaAs under Al₂O₃", "stack": "Al₂O₃ on Ga-terminated GaAs(001)", "series": ["the O vacancy in a stack of Al₂O₃ on Ga-terminated GaAs(001), by its depth at interface 2, the lower cation-terminated (001) face of GaAs under Al₂O₃"], "model": "The clean cell has 257 atoms and is 11.3 × 11.3 Å in the plane. It repeats 18 Å of GaAs and 13 Å of amorphous Al₂O₃, with no vacuum. The cell is a periodic stack of 18 Å of GaAs(001), at its own r²SCAN lattice in the plane, and 13 Å of amorphous Al₂O₃, of about 3.2 g/cm³. The channel's two faces have 31 Ga–O and 2 Ga–H bonds. The film has just enough oxygen to close every shell. The learned potentials NEP89 and PET-MAD melted the film and cooled it over about 140 ps, with restraints that kept the faces' chosen bonds, the layers and a small dipole, and kept it from crystallising. It was chosen from several such quenches for a clean gap and a weak field in the channel, in r²SCAN. r²SCAN made and undid 24 defects in it, to let it settle, and relaxed its atoms and its period. A real interface has many local structures, and this is only one model.", "method": "Plane-wave PAW DFT in our DFT code, with waves that fade out about a cutoff of 510 eV and end at 561, the one k-point (¼, ¼, ¼) and 0.01 eV of Gaussian smearing. The meta-GGA r²SCAN and the screened hybrid HSE06 each relaxed all the atoms, at a fixed lattice. The learned potential PET-MAD, which knows no charge, relaxed 50 starts near this site and proposed 18 forms. Rough neutral single points, and then the relaxed states' orbitals, suggested which charges could be stable with the Fermi level between about -1.6 and 2.7 eV on HSE06's scale below. No charge past ±4 was tried, nor past ±2 in a cell that differs from the clean one only by an O atom or an added H. r²SCAN relaxed the likeliest forms, and some that were built by rule, with the charge +2, +1 or 0. In each charge that it held, it also relaxed any new form among the lowest two that another learned potential found from those forms and 32 or more distortions. That search had two rounds, whose starts and forms are counted together, repeats included. The second had more and other distortions, and handed up to twice as many forms to r²SCAN. HSE06 relaxed the lowest of them and further starts, with the charge +2, +1 or 0. Each charge's lowest state was then solved again, in every functional, with a free spin and a search for lower electronic states. A charge counts only if it stays at the defect. Its periodic images are removed by this study's own solution of Komsa and Pasquarello's model, with a Gaussian charge and a fitted dipole between layers of calculated permittivity, lined up at the far atoms. As a check, HSE06 relaxed each state again in a cell of twice the area, without that search. A layer's band edges are calculated apart, in the same functional on a k-mesh, and lined up by the potential at its inner atoms. They are the bulk material's, and lack a thin layer's confinement, though a monolayer's are those of the lone sheet. A crystal's have r²SCAN's shift from spin–orbit coupling, which nothing else has, and a glass's lie in the tails of its bands. No energy has vibrations or temperature.", "known_errors": "Against 10 measured levels of dangling bonds at Si and SiC under SiO₂, HSE06 was 0.58 eV off on average (28% of the gap). That failed our check, as it did no better between like cases than predicting no change. On Si its +1/0 levels were on average 0.31 eV too low (28%), and its 0/−1 levels 0.13 eV too high (12%). On SiC those of a C adatom over a second-layer C, which may not be the measured centre, were 2.01 eV too high (62%). Against 46 measured levels of main-group defects in bulk crystals, placed in the middle of such stacks' channels, HSE06 gave a value for 43, and was 0.13 eV off on average (7% of the gap). That missed our marks, but beat predicting no change between like cases. Against 24 measured levels of transition metals placed likewise, HSE06 was 0.18 eV off on average (13% of the gap). That passed our check. Against 9 measured levels in insulators, which are less surely assigned, HSE06 gave a value for 7, and was 0.54 eV off on average (8% of the insulator's calculated gap), mostly too low. That missed our marks, but beat predicting no change between like cases. Against 36 measured valence offsets at insulators, HSE06 was 0.73 eV off on average (36% of their size), mostly too low. That missed our marks, but beat predicting no change between like cases. HSE06's isotropic hyperfine couplings were a median of 22% from 9 measured ones. That missed our marks, but beat predicting no change between like cases. This stack's HSE06 barrier for holes from GaAs into amorphous Al₂O₃, as a mean over its interfaces, is 0.04 eV (1%) under the median of 3 laboratories' measurements, which span 0.7 eV. This stack's HSE06 barrier for electrons from the valence edge of GaAs into amorphous Al₂O₃, as a mean over its interfaces, is 0.83 eV (24%) under the median of 2 laboratories' measurements. A 4×4 k-mesh moved r²SCAN's formation energies of seven defects by up to 0.03 eV (about 1%) in a stack on Si that is 12 Å wide, and a Si vacancy's by 0.18 eV (about 5%) in one of 11 Å. The search for forms had one round unless the method says two, and it can miss a lower one, above all in a glass. After one round, a harder search put some charge over 0.1 eV lower in r²SCAN in 18 of 70 random defects, by 0.55 eV on average (19% of those formation energies) and up to 1.3. After two, a third round did so in 8 of 50 others, by 0.47 eV on average (23% of those formation energies) and up to 1.0. A state with fewer than two unpaired electrons had our DFT code's light search for lower electronic states, and its standard one lowered none of 180 such states. In 139 defects, VASP's r²SCAN levels on the same structures differed by 0.02 eV on average (0.8% of the first layer's HSE06 gap).", "notes": ["A cell of twice the area moves HSE06's energy of charge +2 by -0.17 eV, so the values aren't converged to better than that.", "No vacancy was annealed. An ionic glass can close up around an ionised one, so charge +2 may reach lower forms, which would raise its levels. In two bulk cells of amorphous IGZO, anneals gained 0.5 to 0.9 eV, though much of that may have been the glass's own ageing.", "The defect may have further levels in its own layer's wider gap, since a charge whose orbital lies in the bands of GaAs can't be kept on it here."], "conventions": "Edges, levels and orbitals count from each functional's own valence edge of GaAs, where that layer comes nearest to the defect. A formation energy has the Fermi level there, and exchanges atoms with O₂ molecules. Atoms keep their numbers in the clean stack. The near atoms' places count from the defect's centre, with z across the layers. Each is at its periodic image nearest that, so a bond may cross the cell's edge. An IAO charge is an atom's charge in our DFT code's intrinsic atomic orbitals. A distortion includes any shift of whole layers against each other, which so small a cell can exaggerate.", "the_site_in_the_clean_stack_in_HSE06": {"atoms": [{"atom": "O127", "bonds_angstrom": ["Al 1.779", "Ga 1.843", "Al 1.945"], "bond_angles_degrees": [94.3, 95.9, 136.4], "iao_charge": -0.84}], "distances_between_its_neighbours_angstrom": [2.69, 2.73, 3.52]}, "band_edges_eV": {"HSE06": {"GaAs": {"valence": 0.0, "conduction": 1.25}, "amorphous Al₂O₃": {"valence": -2.76, "conduction": 2.68}}, "HISS": {"GaAs": {"valence": 0.0, "conduction": 1.62}, "amorphous Al₂O₃": {"valence": -3.25, "conduction": 3.26}}, "TASK": {"GaAs": {"valence": 0.0, "conduction": 1.56}, "amorphous Al₂O₃": {"valence": -2.31, "conduction": 3.8}}, "r²SCAN": {"GaAs": {"valence": 0.0, "conduction": 0.85}, "amorphous Al₂O₃": {"valence": -2.14, "conduction": 2.23}}, "G₀W₀ from HSE06, in the bulk crystal, on HSE06's scale, with no like correction to the defect's levels": {"known_error": "G₀W₀'s edges aren't shown to be better than the hybrids'. It has no vertex terms or vibrations, its gap of Si is 1.41 eV, or 26% over the 1.12 measured at room temperature, and a start from r²SCAN made seven crystals' gaps 6 to 15% narrower.", "GaAs": {"valence": -0.58, "conduction": 0.91}}}, "lowest held charges as the Fermi level rises through the gap of GaAs": {"HSE06": ["+2", "+1", "0"], "HISS": ["+2", "+1", "0"], "TASK": ["+2", "+1", "0"], "r²SCAN": ["+2", "+1", "0"]}, "charge_transition_levels": [{"charges": "+2/+1", "eV": {"HSE06": 0.67, "HISS": 0.85, "TASK": 0.41, "r²SCAN": 0.38}, "against GaAs": {"in the gap": ["HSE06", "HISS", "TASK", "r²SCAN"]}, "in_HSE06": {"both_charges_can_be_the_lowest": true, "mass_weighted_distortion_angstrom_root_u": 6.0, "from the edges of GaAs, eV": {"over_valence": 0.67, "under_conduction": 0.57}, "from the edges of amorphous Al₂O₃, eV": {"over_valence": 3.43, "under_conduction": 2.01}, "at the fixed atoms of charge +2": {"vertical_level_eV": 1.53, "relaxation_energy_eV": 0.86}, "at the fixed atoms of charge +1": {"vertical_level_eV": -0.08}, "eV in a cell of twice the area": 0.77}}, {"charges": "+1/0", "eV": {"HSE06": 0.73, "HISS": 1.03, "TASK": 0.74, "r²SCAN": 0.51}, "against GaAs": {"in the gap": ["HSE06", "HISS", "TASK", "r²SCAN"]}, "in_HSE06": {"both_charges_can_be_the_lowest": true, "mass_weighted_distortion_angstrom_root_u": 5.7, "from the edges of GaAs, eV": {"over_valence": 0.73, "under_conduction": 0.52}, "from the edges of amorphous Al₂O₃, eV": {"over_valence": 3.49, "under_conduction": 1.95}, "at the fixed atoms of charge +1": {"vertical_level_eV": 1.46, "relaxation_energy_eV": 0.73}, "at the fixed atoms of charge 0": {"vertical_level_eV": -0.08, "relaxation_energy_eV": 0.81}, "eV in a cell of twice the area": 0.88}}], "U = E(q+1) + E(q−1) − 2E(q), in eV, by q": {"+1": {"HSE06": 0.06, "HISS": 0.19, "TASK": 0.33, "r²SCAN": 0.14}}, "charge_states": [{"charge": "+2", "formation_energy_eV": {"HSE06": 3.01, "HISS": 2.88, "r²SCAN": 3.7}, "in_HSE06": {"net_spin_moment_mu_B": 0, "atoms": [{"atom": "Al252", "bonds_angstrom": {"O225": 1.731, "O120": 1.737, "O186": 1.76, "O126": 1.841}, "bond_angles_degrees": [87.7, 91.3, 100.0, 118.8, 122.6, 135.6], "iao_charge": 1.37, "iao_charge_in_the_clean_stack": 1.36}, {"atom": "Ga7", "bonds_angstrom": {"O120": 1.824, "As10": 2.345, "As15": 2.358}, "bond_angles_degrees": [111.2, 113.2, 126.2], "iao_charge": 0.58, "iao_charge_in_the_clean_stack": 0.69}, {"atom": "Al132", "bonds_angstrom": {"O171": 1.696, "O248": 1.765, "O225": 1.771, "O229": 1.817}, "bond_angles_degrees": [98.1, 102.6, 106.0, 107.0, 107.3, 131.0], "iao_charge": 1.35, "iao_charge_in_the_clean_stack": 1.31}, {"atom": "O126", "bonds_angstrom": {"Al230": 1.82, "Al252": 1.841, "Ga6": 1.908}, "bond_angles_degrees": [91.5, 92.7, 137.3], "iao_charge": -0.86, "iao_charge_in_the_clean_stack": -0.84}, {"atom": "Al148", "bonds_angstrom": {"O228": 1.771, "O128": 1.783, "O232": 1.895, "O125": 1.901}, "bond_angles_degrees": [87.5, 99.4, 102.2, 102.8, 131.2, 139.3], "iao_charge": 1.4, "iao_charge_in_the_clean_stack": 1.35}, {"atom": "O161", "bonds_angstrom": {"Al253": 1.692, "Al166": 1.693}, "bond_angles_degrees": [114.5], "iao_charge": -0.94, "iao_charge_in_the_clean_stack": -0.9}, {"atom": "Al235", "bonds_angstrom": {"O131": 1.743, "O249": 1.77, "O125": 1.784, "O124": 1.835}, "bond_angles_degrees": [89.5, 96.0, 106.8, 109.8, 122.3, 126.8], "iao_charge": 1.34, "iao_charge_in_the_clean_stack": 1.33}, {"atom": "Al212", "bonds_angstrom": {"O187": 1.745, "O204": 1.812, "O228": 1.819, "O177": 1.838}, "bond_angles_degrees": [82.0, 89.4, 101.0, 110.8, 139.7, 139.9], "iao_charge": 1.4, "iao_charge_in_the_clean_stack": 1.36}], "distances_across_the_defect_angstrom": {"Al252–Al132": 3.28, "Al252–Ga7": 3.38, "Ga7–Al132": 4.28}, "new_bonds_angstrom": {"O124–Al235": 1.83, "O126–Al252": 1.84}, "broken_bonds_angstrom": {"O126–Al148": 3.17, "O161–Al235": 3.13, "Al212–O232": 2.73, "O228–Al235": 3.25}, "largest_move_of_a_host_atom_angstrom": {"within 5 Å": 1.12, "beyond": 0.59}, "localised_orbitals": [{"eV": 1.45, "spin": "both", "filling": 0.0, "share_on_the_near_atoms": 0.55, "largest_shares": {"Ga7": 0.33, "As15": 0.07, "As10": 0.05}}], "included_correction_for_periodic_images_eV": 0.22, "near_atoms_angstrom": {"O225": [0.37, -1.46, -1.55], "Al132": [-1.24, -0.72, -1.65], "O120": [1.25, -1.39, 1.3], "Ga7": [0.22, -0.32, 2.36], "Al252": [1.54, -1.87, -0.34], "O229": [-0.97, 1.02, -2.08], "O171": [-2.49, -0.63, -0.51], "Al193": [-1.95, 2.32, -1.47], "O124": [-1.88, 2.83, 0.25], "O130": [1.68, 0.41, -2.97], "O186": [3.02, -1.48, -1.2], "Al145": [0.2, 1.23, -3.44], "As15": [1.45, 1.55, 3.11], "Al205": [2.01, -1.45, -2.95], "O248": [-1.96, -1.24, -3.17], "As10": [-1.4, -1.49, 3.58], "O126": [2.36, -3.42, 0.21], "O131": [-0.85, 3.67, -1.89], "Ga6": [2.52, -2.76, 2.0], "O128": [2.68, 3.49, -0.08], "Al235": [-1.14, 4.4, -0.33], "O161": [-1.27, -4.11, -1.67], "O187": [2.21, -3.34, -2.61], "Al166": [-2.32, -4.29, -0.36], "Al230": [3.4, -3.51, -1.28], "O125": [0.36, 5.16, 0.27], "Al148": [1.92, 4.94, -0.79], "Al253": [-1.99, -4.34, -3.19], "O228": [1.24, 5.23, -2.39], "O249": [-2.67, 5.29, -0.47], "Al212": [1.87, -4.8, -3.5], "O232": [3.44, -5.4, -1.34], "O177": [0.58, -5.49, -4.62], "O204": [2.97, -4.61, -4.92]}}, "change of HSE06's formation energy in a cell of twice the area, eV": -0.17, "higher_forms_without_the_electronic_search": {"r²SCAN": [{"eV_higher": 0.2, "net_spin_moment_mu_B": 0, "new_bonds_angstrom": {"O126–Al252": 1.84}, "broken_bonds_angstrom": {"O126–Al148": 3.14, "Al212–O232": 2.69, "O228–Al235": 2.62}}, {"eV_higher": 0.35, "net_spin_moment_mu_B": 0, "new_bonds_angstrom": {"Ga7–O171": 2.11, "O124–Al235": 1.82, "O161–Al252": 1.83, "O187–Al252": 1.83}, "broken_bonds_angstrom": {"Ga7–As15": 2.89, "Al148–O232": 2.63, "O161–Al235": 3.26, "O186–Al252": 2.94, "O228–Al235": 3.19}}, {"eV_higher": 0.46, "net_spin_moment_mu_B": 0, "new_bonds_angstrom": {"O124–Al235": 1.82, "O126–Al252": 1.84, "Al132–O161": 1.92}, "broken_bonds_angstrom": {"O126–Al148": 3.14, "Al132–O229": 2.73, "O161–Al235": 3.61, "Al212–O232": 2.76, "O228–Al235": 3.24}}]}}, {"charge": "+1", "formation_energy_eV": {"HSE06": 3.69, "HISS": 3.73, "r²SCAN": 4.07}, "in_HSE06": {"net_spin_moment_mu_B": 1, "atoms": [{"atom": "Al252", "bonds_angstrom": {"O120": 1.724, "O225": 1.741, "O186": 1.765, "O126": 1.841}, "bond_angles_degrees": [87.8, 91.9, 98.9, 119.6, 122.0, 135.4], "iao_charge": 1.36, "iao_charge_in_the_clean_stack": 1.36}, {"atom": "Ga7", "bonds_angstrom": {"O120": 1.909, "As10": 2.455, "As15": 2.473}, "bond_angles_degrees": [99.8, 100.2, 107.0], "iao_charge": 0.3, "iao_charge_in_the_clean_stack": 0.69}, {"atom": "Al132", "bonds_angstrom": {"O171": 1.697, "O248": 1.775, "O225": 1.778, "O229": 1.817}, "bond_angles_degrees": [97.5, 101.7, 103.4, 105.4, 106.3, 136.3], "iao_charge": 1.33, "iao_charge_in_the_clean_stack": 1.31}, {"atom": "O126", "bonds_angstrom": {"Al230": 1.808, "Al252": 1.841, "Ga6": 1.94}, "bond_angles_degrees": [89.3, 92.9, 138.2], "iao_charge": -0.87, "iao_charge_in_the_clean_stack": -0.84}, {"atom": "Al148", "bonds_angstrom": {"O228": 1.777, "O128": 1.78, "O125": 1.892, "O232": 1.902}, "bond_angles_degrees": [86.6, 99.3, 102.2, 103.4, 130.9, 139.7], "iao_charge": 1.4, "iao_charge_in_the_clean_stack": 1.35}, {"atom": "O161", "bonds_angstrom": {"Al253": 1.689, "Al166": 1.697}, "bond_angles_degrees": [115.0], "iao_charge": -0.94, "iao_charge_in_the_clean_stack": -0.9}, {"atom": "Al235", "bonds_angstrom": {"O131": 1.748, "O249": 1.771, "O125": 1.783, "O124": 1.828}, "bond_angles_degrees": [89.4, 95.9, 106.4, 109.6, 122.4, 127.3], "iao_charge": 1.33, "iao_charge_in_the_clean_stack": 1.33}, {"atom": "Al212", "bonds_angstrom": {"O187": 1.74, "O228": 1.817, "O204": 1.82, "O177": 1.841}, "bond_angles_degrees": [82.0, 89.0, 100.6, 111.5, 138.7, 140.6], "iao_charge": 1.4, "iao_charge_in_the_clean_stack": 1.36}], "distances_across_the_defect_angstrom": {"Al252–Ga7": 3.22, "Al252–Al132": 3.27, "Ga7–Al132": 3.71}, "new_bonds_angstrom": {"O124–Al235": 1.83, "O126–Al252": 1.84}, "broken_bonds_angstrom": {"O126–Al148": 3.16, "O161–Al235": 3.14, "Al212–O232": 2.7, "O228–Al235": 3.26}, "largest_move_of_a_host_atom_angstrom": {"within 5 Å": 1.13, "beyond": 0.58}, "hirshfeld_spins": {"Ga7": 0.48, "As15": 0.1, "As10": 0.08}, "hyperfine_couplings_MHz": [{"atom": "Ga7", "isotope": "Ga-69", "isotropic": 2697.3, "principal_values": [2605.5, 2606.7, 2879.9]}, {"atom": "As15", "isotope": "As-75", "isotropic": 168.1, "principal_values": [132.1, 135.2, 237.1]}, {"atom": "As10", "isotope": "As-75", "isotropic": 139.6, "principal_values": [109.4, 113.4, 196.2]}, {"atom": "Ga21", "isotope": "Ga-69", "isotropic": 61.3, "principal_values": [52.7, 53.5, 77.8]}], "localised_orbitals": [{"eV": -0.02, "spin": "up", "filling": 1.0, "share_on_the_near_atoms": 0.71, "largest_shares": {"Ga7": 0.38, "As15": 0.11, "As10": 0.1}}, {"eV": 1.42, "spin": "down", "filling": 0.0, "share_on_the_near_atoms": 0.66, "largest_shares": {"Ga7": 0.36, "As15": 0.09, "As10": 0.07}}], "included_correction_for_periodic_images_eV": 0.07, "near_atoms_angstrom": {"Ga7": [-0.05, -0.1, 1.83], "Al132": [-1.24, -0.72, -1.63], "O225": [0.36, -1.48, -1.57], "O120": [1.26, -1.39, 1.29], "Al252": [1.52, -1.89, -0.34], "O229": [-0.97, 1.02, -2.08], "O171": [-2.59, -0.61, -0.6], "Al193": [-1.97, 2.3, -1.44], "O130": [1.67, 0.41, -2.96], "O124": [-1.91, 2.84, 0.26], "O186": [3.0, -1.49, -1.21], "Al145": [0.19, 1.23, -3.42], "As15": [1.4, 1.47, 3.07], "Al205": [1.99, -1.46, -2.94], "O248": [-1.95, -1.25, -3.17], "As10": [-1.29, -1.41, 3.49], "O126": [2.36, -3.44, 0.21], "Ga6": [2.46, -2.71, 2.01], "O131": [-0.86, 3.66, -1.88], "O128": [2.67, 3.48, -0.06], "Al235": [-1.15, 4.4, -0.32], "O161": [-1.29, -4.1, -1.66], "O187": [2.21, -3.36, -2.61], "Al166": [-2.33, -4.29, -0.33], "Al230": [3.39, -3.52, -1.27], "O125": [0.35, 5.16, 0.27], "Al148": [1.91, 4.93, -0.77], "Al253": [-2.0, -4.34, -3.17], "O228": [1.23, 5.22, -2.38], "O249": [-2.68, 5.29, -0.47], "Al212": [1.87, -4.83, -3.48], "O232": [3.42, -5.41, -1.35], "O177": [0.58, -5.5, -4.61], "O204": [2.97, -4.62, -4.92]}}, "change of HSE06's formation energy in a cell of twice the area, eV": -0.07, "higher_forms_without_the_electronic_search": {"r²SCAN": [{"eV_higher": 0.28, "net_spin_moment_mu_B": 1, "new_bonds_angstrom": {"O126–Al252": 1.85}, "broken_bonds_angstrom": {"O126–Al148": 3.12, "Al212–O232": 2.66, "O228–Al235": 2.66}}, {"eV_higher": 0.47, "net_spin_moment_mu_B": 1, "new_bonds_angstrom": {"O126–Al252": 1.87}, "broken_bonds_angstrom": {"Ga6–O126": 2.96}}, {"eV_higher": 0.67, "net_spin_moment_mu_B": 1}]}}, {"charge": "0", "formation_energy_eV": {"HSE06": 4.42, "HISS": 4.76, "r²SCAN": 4.59}, "in_HSE06": {"net_spin_moment_mu_B": 0, "atoms": [{"atom": "Al252", "bonds_angstrom": {"O120": 1.716, "O225": 1.751, "O186": 1.769, "O126": 1.847}, "bond_angles_degrees": [87.7, 92.0, 97.6, 121.1, 121.4, 134.9], "iao_charge": 1.34, "iao_charge_in_the_clean_stack": 1.36}, {"atom": "Ga7", "bonds_angstrom": {"O120": 2.005, "As10": 2.604, "As15": 2.659}, "bond_angles_degrees": [87.7, 89.2, 89.5], "iao_charge": 0.14, "iao_charge_in_the_clean_stack": 0.69}, {"atom": "Al132", "bonds_angstrom": {"O171": 1.732, "O225": 1.812, "O229": 1.817, "O248": 1.817}, "bond_angles_degrees": [93.0, 95.6, 98.4, 98.5, 107.3, 150.5], "iao_charge": 1.24, "iao_charge_in_the_clean_stack": 1.31}, {"atom": "O126", "bonds_angstrom": {"Al230": 1.8, "Al252": 1.847, "Ga6": 1.959}, "bond_angles_degrees": [87.7, 92.6, 137.8], "iao_charge": -0.87, "iao_charge_in_the_clean_stack": -0.84}, {"atom": "Al148", "bonds_angstrom": {"O128": 1.777, "O228": 1.78, "O125": 1.888, "O232": 1.908}, "bond_angles_degrees": [85.9, 99.2, 102.2, 103.6, 130.4, 140.6], "iao_charge": 1.4, "iao_charge_in_the_clean_stack": 1.35}, {"atom": "O161", "bonds_angstrom": {"Al253": 1.686, "Al166": 1.699}, "bond_angles_degrees": [115.3], "iao_charge": -0.94, "iao_charge_in_the_clean_stack": -0.9}, {"atom": "Al235", "bonds_angstrom": {"O131": 1.748, "O249": 1.771, "O125": 1.784, "O124": 1.825}, "bond_angles_degrees": [89.5, 95.7, 106.6, 109.5, 122.4, 127.4], "iao_charge": 1.33, "iao_charge_in_the_clean_stack": 1.33}, {"atom": "Al212", "bonds_angstrom": {"O187": 1.735, "O228": 1.815, "O204": 1.828, "O177": 1.843}, "bond_angles_degrees": [82.0, 88.6, 99.9, 112.0, 137.9, 141.5], "iao_charge": 1.4, "iao_charge_in_the_clean_stack": 1.36}], "distances_across_the_defect_angstrom": {"Al252–Ga7": 3.04, "Ga7–Al132": 3.1, "Al252–Al132": 3.24}, "new_bonds_angstrom": {"O124–Al235": 1.83, "O126–Al252": 1.85}, "broken_bonds_angstrom": {"O126–Al148": 3.11, "O161–Al235": 3.11, "Al212–O232": 2.66, "O228–Al235": 3.26}, "largest_move_of_a_host_atom_angstrom": {"within 5 Å": 1.14, "beyond": 0.57}, "localised_orbitals": [{"eV": 0.02, "spin": "both", "filling": 1.0, "share_on_the_near_atoms": 0.69, "largest_shares": {"Ga7": 0.32, "As10": 0.1, "As15": 0.09}}], "included_correction_for_periodic_images_eV": -0.01, "near_atoms_angstrom": {"Ga7": [-0.23, -0.1, 1.33], "Al132": [-1.22, -0.67, -1.55], "O225": [0.39, -1.51, -1.62], "O120": [1.27, -1.42, 1.27], "Al252": [1.52, -1.93, -0.35], "O229": [-0.96, 1.04, -2.08], "O171": [-2.79, -0.49, -0.85], "Al193": [-1.98, 2.28, -1.42], "O130": [1.67, 0.4, -2.97], "O124": [-1.93, 2.85, 0.27], "As15": [1.27, 1.38, 2.95], "O186": [3.0, -1.51, -1.22], "Al145": [0.2, 1.23, -3.42], "Al205": [1.98, -1.47, -2.93], "As10": [-1.21, -1.32, 3.41], "O248": [-1.89, -1.25, -3.14], "Ga6": [2.44, -2.71, 2.0], "O131": [-0.89, 3.65, -1.87], "O126": [2.36, -3.48, 0.2], "O128": [2.65, 3.48, -0.06], "Al235": [-1.17, 4.4, -0.31], "O161": [-1.28, -4.12, -1.64], "O187": [2.22, -3.37, -2.63], "Al166": [-2.34, -4.29, -0.32], "Al230": [3.39, -3.54, -1.28], "O125": [0.34, 5.15, 0.27], "Al148": [1.9, 4.93, -0.76], "Al253": [-1.99, -4.34, -3.16], "O228": [1.22, 5.2, -2.38], "O249": [-2.69, 5.3, -0.45], "Al212": [1.89, -4.85, -3.48], "O232": [3.42, -5.43, -1.37], "O177": [0.6, -5.51, -4.61], "O204": [2.98, -4.63, -4.92]}}, "change of HSE06's formation energy in a cell of twice the area, eV": 0.08, "higher_forms_without_the_electronic_search": {"HSE06": [{"eV_higher": 0.12, "net_spin_moment_mu_B": 0}], "r²SCAN": [{"eV_higher": 0.13, "net_spin_moment_mu_B": 0}, {"eV_higher": 0.3, "net_spin_moment_mu_B": 0, "new_bonds_angstrom": {"O126–Al252": 1.86}, "broken_bonds_angstrom": {"Ga6–O126": 3.06}}]}}], "to_add_to_HSE06's_formation_energies_eV": {"with O from amorphous Al₂O₃ that is in equilibrium with the element Al": -5.0}, "agreement_of_the_functionals": {"formation_energies_of_one_sign": "3 of 3"}, "run_times": ["r²SCAN relaxation in our DFT code, 26 runs (256 to 257 atoms): 99 to 1,702 s each on 16 vCPUs (AMD EPYC, AMD EPYC 9755, Intel Xeon).", "search of the defect's forms with the learned potential PET-MAD, 2 runs (256 atoms): 461 to 489 s each on 16 vCPUs (AMD EPYC).", "r²SCAN single point with a search for lower states in our DFT code, 4 runs (256 to 257 atoms): 109 to 219 s each on 32 vCPUs (AMD EPYC, AMD EPYC 9755).", "r²SCAN rough single points on the proposed forms in our DFT code, 3 runs (256 atoms): 54 to 260 s each on 16 vCPUs (AMD EPYC, Intel Xeon).", "relaxations with a learned potential, and not DFT, 6 runs (256 atoms): 7 to 15 s each on one shared H100.", "HSE06 relaxation in our DFT code, 2 runs (257 to 514 atoms): 25 to 57 s each on one H200.", "HSE06 single point with a search for lower states in our DFT code (257 atoms): 46 s on one H200.", "HSE06 relaxation in our DFT code, 4 runs (256 atoms): 285 to 944 s each on 32 vCPUs (AMD EPYC, Intel Xeon).", "HSE06 single point with a search for lower states in our DFT code, 7 runs (256 atoms): 48 to 76 s each on one H100.", "HISS single point with a search for lower states in our DFT code, 3 runs (256 atoms): 62 to 85 s each on one H100.", "HISS single point with a search for lower states in our DFT code (257 atoms): 120 s on one H200.", "TASK single point with a search for lower states in our DFT code, 3 runs (256 atoms): 14 to 19 s each on one H100.", "TASK single point with a search for lower states in our DFT code (257 atoms): 106 s on 32 vCPUs (AMD EPYC).", "r²SCAN relaxation in our DFT code (257 atoms): 13 s on one H100.", "HSE06 relaxation in our DFT code, 3 runs (513 atoms): 54 to 112 s each on one H100."]}